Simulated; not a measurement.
{"formula": "Na2CrNpO6", "space_group": "P2_1/c", "property": "electric field gradients and quadrupole couplings", "method": {"name": "r²SCAN+U (U = 1 eV on Cr and 1 eV on Np)", "program": "dft", "known_error": "In our tests on 74 crystals, none a known magnet or with a U, 83 quadrupole couplings lay typically 10% from the measured ones, but small ones can be far off, and in four salts with nearly degenerate d orbitals Fe's Mössbauer splittings were mostly 1.6 to 3 times too large."}, "notes": ["The gradients are for atoms at rest. Vzz is the tensor's principal value of largest size. A coupling is the size of eQVzz/h, for the isotope's tabulated quadrupole moment Q (Stone, IAEA, INDC(NDS)-0833, 2021). A site's number counts its element's sites in the structure's order.", "Spin–orbit coupling is left out, which can move the gradients at and beside Np. In our tests it moved some heavy elements' by next to nothing, and Bi's in Bi₂Se₃ by over half.", "The gradients are those of the magnetic state, whose order, uneven filling of the orbitals or slight distortion can give a site a gradient or an asymmetry that the structure's symmetry forbids. Where it makes a site's atoms differ, the largest is given. An NQR line leaves out the hyperfine field of that order, which would split it.", "The remaining notes are on the crystal's structure and ground state.", "The ground state's moments on neptunium are the spins alone, without the orbital moments that spin–orbit coupling brings. The real moments on neptunium, and their order, may be quite different, or they may vanish.", "In our tests on oxides, the gap in r²SCAN with a U missed measured ones by 0.5 eV on average, and was about as often too wide as too narrow.", "With spin–orbit coupling a gap in r²SCAN+U is usually too narrow, so it needn't be nearer the real one than the gap without.", "r²SCAN+U can choose the wrong magnetic order, or give one to a crystal that really has none."], "values": {"sites": {"Na": {"Vzz_1e21_V_per_m2": -0.62, "asymmetry": 0.56, "Vzz_axis": "at 43° to its shortest bond (to O)", "isotope": "23Na", "quadrupole_coupling_size_MHz": 1.57, "highest_NQR_line_MHz": 0.824}, "Cr": {"Vzz_1e21_V_per_m2": -0.21, "asymmetry": 0.8, "isotope": "53Cr", "quadrupole_coupling_size_MHz": 0.774, "highest_NQR_line_MHz": 0.426}, "Np": {"Vzz_1e21_V_per_m2": null}, "O1": {"Vzz_1e21_V_per_m2": 4.88, "asymmetry": 0.03, "isotope": "17O", "quadrupole_coupling_size_MHz": 3.02, "highest_NQR_line_MHz": 0.905}, "O2": {"Vzz_1e21_V_per_m2": 4.92, "asymmetry": 0.05, "isotope": "17O", "quadrupole_coupling_size_MHz": 3.05, "highest_NQR_line_MHz": 0.914}, "O3": {"Vzz_1e21_V_per_m2": 4.94, "asymmetry": 0.08, "isotope": "17O", "quadrupole_coupling_size_MHz": 3.06, "highest_NQR_line_MHz": 0.916}}}, "structure": {"cell": {"a": 5.462, "b": 5.538, "c": 9.489, "beta": 124.94}, "sites": [["Na", "4e", 0.2419, 0.0337, 0.7494], ["Cr", "2a", 0, 0, 0], ["Np", "2d", 0.5, 0, 0.5], ["O", "4e", 0.1658, 0.2131, 0.46], ["O", "4e", 0.2484, 0.7073, 0.4598], ["O", "4e", 0.3247, 0.019, 0.2469]], "relaxed_in": "r²SCAN+U (U = 1 eV on Cr and 1 eV on Np)", "starting_structure": "a calculated one from the Alexandria database"}, "ground_state": {"method": "r²SCAN+U", "program": "dft", "energy_above_hull_meV_per_atom": 136, "magnetic_order": "ferromagnetic"}, "notes_on_the_results": {"notes": ["In 10²¹ V/m², Vzz comes out as −6.84 (asymmetry 0.75) at Np. That isn't given as a value, since the f shell may be partly filled, and this calculation can't be relied on for which of its orbitals are filled."]}, "run_times": {"this_property": ["r²SCAN+U single point with electric field gradients (20 atoms, 192 k-points, spin-polarised): 20 s on 16 vCPUs (AMD EPYC)."]}}